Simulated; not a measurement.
{"material": "amorphous SiO₂/largely crystalline HfO₂ with an oxide layer of 50% Sn and 50% Ti, at 10.9×10¹⁴ cations/cm²", "family": "thinner and thicker dipole layers between amorphous silica and largely crystalline hafnia", "design": {"dopant": "Ti", "codopant": "Sn", "share": 50, "cations": 12}, "added_cations_1e14_per_cm2": {"Sn": 5.44, "Ti": 5.44}, "method": "Learned potentials made this structure. NEP89 quenched the two films, and PET-MAD relaxed them, and then, with every mass set to 25 u, melted the middle of the stack at 5000 K, held it at 3200 K for 4.5 ps, cooled it to 1400 K in 9 ps and then to 100 K, and relaxed it. r²SCAN at 500 eV (PAW, Γ point, dipole correction) then relaxed it for up to 12 steps, towards 0.12 eV/Å. Atoms tagged 0 stayed where the potentials put them, and those tagged 2 moved as one body. The undoped stacks' and crystalline oxides' values were calculated beforehand in the DFT code, with the same PAW files. A threshold shift is the vacuum step of a blank, which is the same stack with a layer of HfO₂, less this stack's. The blank's layer has as many cations as this one. What HSE06 adds to the blank is taken from a blank with eight. No cell was tested for whether bonds still join the silica to the hafnia.", "check_against_measurements": "At this dose the method failed its check. With La, Al and Y, mean shifts from the blank were 0.37 V off, where predicting no shift gives 0.29, though the three came out in the measured order. From the stack with no layer, which wasn't the check's zero, they were 0.20 V off. The measured values were interpolated or scaled from other doses, and the other elements and quantities are unchecked at this one. No measured shift was compared for Sn. Measured with Ti alone, in other stacks: about +0.25 V for 1 nm of its oxide (Maeng et al., Applied Physics Letters 96, 082905, 2010).", "limits": "There is no silicon channel, gate metal or fixed charge, and the layer was put at the interface by hand. The potentials have no explicit long-range electrostatics. PET-MAD's energies favour large dipoles more than r²SCAN's do, so it probably exaggerates differences between layers. The slab's free faces can set its gap. The melt's height is fixed by an assumed volume for each oxide, which the added thickness mostly repeats.", "note": "This is one small glass. Its step scatters from glass to glass by 0.6 to 1.2 V, depending on the layer, so only the mean of many is a prediction. A state's shares are as the DFT code divides it among the atoms, and another division would give other shares.", "zero_of_the_shifts": "The blank only adds HfO₂ to HfO₂, which should shift nothing, yet its vacuum step lies 0.41 ± 0.05 V from that of the stack with no layer, for an unknown cause. So the zero of these shifts is unsure by about that much, and those from the blank were mostly more negative than the measured ones. This layer's mean shift is negative from the blank and positive from the stack with no layer, so the calculation doesn't show which way it moves a threshold.", "threshold_shift_of_all_cells_V": {"mean": -0.137, "standard_error": 0.065, "cells": 120, "mean_from_the_stack_with_no_layer": 0.294}, "r2SCAN": {"vacuum_step_hafnia_less_silica_eV": -1.31, "slab_gap_eV": 2.779, "highest_filled_state_shares": {"Si": 0.01, "O": 0.96, "Hf": 0.01, "Ti": 0.01, "Sn": 0.02}, "lowest_empty_state_shares": {"Si": 0.02, "O": 0.42, "Hf": 0.02, "Ti": 0.3, "Sn": 0.25}, "threshold_shift_V": -0.143, "largest_force_left_eV_per_angstrom": 0.773, "dopants": {"Sn": {"effective_coordination_number": 4.9, "oxygen_bond_angstrom": 2.016, "share_of_its_oxygens_on_Si": 0.39, "share_of_its_oxygens_on_Hf": 0.26}, "Ti": {"effective_coordination_number": 4.61, "oxygen_bond_angstrom": 1.882, "share_of_its_oxygens_on_Si": 0.32, "share_of_its_oxygens_on_Hf": 0.46}}, "Si_O_Si_bridges": 39, "oxygens_on_one_Si": 18, "O_O_bonds": 0}, "structure_from_the_learned_potentials": {"cell_angstrom": [10.5, 10.5, 30.0], "elements": "Si O Si O O O O O O Si O O Si O O O Si O O O Si O O O Si O O O O O Si O Si Si Si Si Si Si O O O O O Si Si O O O Si O O Si O Si Si O O Si O Si O O O O Si O O O O O Si O O O O Hf O O O O Hf O O Hf O Hf Hf O O O O O Hf O Hf O Hf O Hf Hf Hf O Hf O Hf O Hf O Hf O O Hf O O Hf O Hf O O O O O O Hf Hf Hf Hf O O O O Hf O O O O O O O O O Hf O O O Ti O O Sn O O O Sn Sn Ti O O Ti O O Sn O O O O O O O Ti Sn O O O O O O Ti O Sn Ti", "tags": "110101100111101110000000111110101111000111001001001010011001101110010001122221121222121211112112111212122211222112112211121112211222222211112212111111111111111111111111111111111111", "positions_angstrom": [[9.313, 5.845, 13.727], [8.128, 10.167, 12.607], [9.562, 9.841, 6.386], [10.194, 8.726, 11.928], [8.583, 8.67, 5.778], [9.405, 4.645, 10.218], [5.731, 3.454, 9.644], [3.155, 3.699, 7.942], [9.185, 4.072, 5.682], [2.902, 6.73, 10.75], [3.6, 0.107, 10.097], [4.698, 3.587, 12.975], [7.983, 7.842, 9.495], [2.905, 9.26, 7.674], [3.525, 8.036, 10.005], [7.241, 4.367, 11.798], [2.832, 9.364, 9.343], [1.441, 1.63, 7.377], [7.373, 2.01, 5.861], [2.531, 6.176, 7.391], [7.741, 3.559, 6.312], [5.068, 5.57, 7.671], [2.299, 7.861, 5.451], [6.284, 1.317, 8.132], [4.371, 0.387, 11.536], [1.125, 2.794, 9.64], [9.612, 7.874, 9.504], [9.036, 6.263, 12.197], [5.475, 1.6, 11.467], [8.574, 0.166, 7.403], [6.95, 9.269, 11.9], [7.752, 3.458, 7.968], [3.787, 6.692, 13.818], [6.915, 2.542, 9.0], [8.27, 5.407, 11.063], [10.065, 2.761, 13.811], [7.122, 0.737, 6.876], [2.515, 6.272, 5.774], [0.587, 4.054, 7.397], [5.391, 9.677, 11.829], [5.592, 0.352, 14.398], [3.386, 5.483, 9.821], [2.121, 0.061, 5.473], [1.067, 1.28, 5.808], [9.598, 9.624, 13.152], [4.037, 5.784, 5.297], [10.129, 0.573, 5.474], [1.27, 9.364, 9.831], [3.575, 5.255, 8.226], [0.416, 9.106, 6.898], [9.88, 2.191, 12.3], [7.108, 8.424, 6.477], [7.989, 6.126, 14.628], [5.492, 5.781, 6.111], [1.964, 9.177, 6.348], [7.422, 9.058, 10.372], [5.078, 5.874, 14.485], [1.657, 3.068, 8.113], [7.347, 8.009, 8.037], [1.072, 6.389, 15.454], [7.482, 6.413, 10.075], [6.373, 9.893, 6.318], [3.439, 6.398, 12.252], [1.292, 6.933, 10.783], [0.317, 8.228, 10.534], [0.985, 2.749, 5.099], [1.237, 5.369, 5.226], [8.055, 1.999, 10.039], [6.233, 7.219, 5.845], [6.572, 4.59, 5.785], [0.334, 4.105, 5.796], [6.889, 7.812, 12.644], [9.692, 3.936, 19.897], [2.415, 8.151, 23.08], [0.652, 3.217, 24.896], [4.164, 7.037, 23.367], [5.909, 5.631, 22.882], [0.43, 3.061, 17.672], [4.103, 4.362, 21.216], [7.668, 0.41, 24.832], [5.915, 10.419, 20.658], [4.16, 3.221, 24.894], [0.658, 0.408, 24.838], [4.158, 1.786, 23.369], [2.459, 9.523, 18.435], [0.664, 7.034, 23.374], [9.309, 5.698, 20.808], [7.656, 3.22, 24.892], [5.964, 2.775, 15.913], [7.872, 9.527, 20.537], [9.539, 1.43, 19.207], [3.246, 2.086, 15.358], [9.406, 4.37, 24.469], [6.62, 8.442, 15.454], [5.799, 5.392, 20.654], [2.402, 0.374, 22.884], [9.431, 0.23, 20.812], [7.87, 2.621, 17.681], [7.58, 7.81, 19.238], [2.406, 4.369, 24.469], [2.247, 0.133, 20.681], [5.908, 2.902, 23.074], [9.52, 1.445, 16.991], [4.156, 5.661, 24.835], [0.654, 1.784, 23.367], [4.17, 8.469, 24.896], [3.908, 8.068, 19.105], [4.212, 6.97, 21.201], [5.909, 4.371, 24.463], [7.663, 8.47, 24.893], [5.914, 8.154, 23.072], [0.557, 8.33, 18.404], [0.66, 6.316, 21.362], [9.407, 5.63, 22.888], [2.549, 5.75, 20.745], [2.024, 7.285, 19.426], [9.417, 9.622, 24.465], [9.417, 8.152, 23.08], [7.58, 4.41, 21.014], [0.528, 9.569, 20.311], [4.078, 5.85, 19.072], [0.668, 8.467, 24.901], [6.564, 6.157, 18.852], [7.681, 2.847, 19.708], [3.874, 2.928, 19.762], [7.659, 1.786, 23.363], [5.917, 9.619, 24.464], [6.367, 1.159, 19.219], [3.938, 9.577, 20.635], [5.911, 0.377, 22.882], [7.655, 5.662, 24.841], [7.664, 7.037, 23.368], [4.16, 0.41, 24.837], [2.405, 2.898, 23.084], [9.412, 0.377, 22.877], [2.4, 5.626, 22.886], [4.326, 7.644, 17.053], [7.667, 0.346, 16.626], [5.78, 3.654, 19.451], [2.199, 1.501, 19.193], [0.658, 5.659, 24.846], [2.415, 9.62, 24.469], [7.755, 1.541, 21.286], [9.406, 2.904, 23.075], [4.301, 2.11, 17.936], [8.419, 9.203, 16.196], [2.83, 9.921, 15.537], [1.183, 2.754, 14.171], [9.826, 2.779, 10.456], [0.075, 6.707, 14.225], [0.662, 1.583, 21.251], [1.229, 1.296, 16.379], [4.633, 5.638, 17.149], [4.79, 9.334, 15.466], [1.724, 3.377, 16.148], [9.552, 4.267, 13.75], [2.563, 6.46, 14.817], [0.58, 2.798, 19.46], [4.404, 8.177, 13.892], [9.193, 8.927, 14.569], [2.994, 0.652, 17.287], [0.341, 0.087, 13.506], [4.151, 1.519, 21.152], [0.896, 7.344, 16.734], [1.991, 3.971, 19.857], [8.239, 7.923, 17.378], [5.825, 8.82, 19.335], [0.745, 4.842, 15.809], [6.224, 1.573, 17.257], [4.935, 2.17, 14.326], [4.963, 10.437, 17.12], [9.617, 7.19, 19.401], [3.097, 4.363, 16.832], [7.608, 6.886, 21.192], [9.383, 2.002, 15.072], [3.333, 0.785, 12.745], [5.73, 3.387, 11.482], [9.982, 9.886, 17.301], [1.957, 0.806, 14.3], [6.541, 7.095, 14.232]]}, "structure_after_r2SCAN": {"cell_angstrom": [10.5, 10.5, 30.0], "elements": "Si O Si O O O O O O Si O O Si O O O Si O O O Si O O O Si O O O O O Si O Si Si Si Si Si Si O O O O O Si Si O O O Si O O Si O Si Si O O Si O Si O O O O Si O O O O O Si O O O O Hf O O O O Hf O O Hf O Hf Hf O O O O O Hf O Hf O Hf O Hf Hf Hf O Hf O Hf O Hf O Hf O O Hf O O Hf O Hf O O O O O O Hf Hf Hf Hf O O O O Hf O O O O O O O O O Hf O O O Ti O O Sn O O O Sn Sn Ti O O Ti O O Sn O O O O O O O Ti Sn O O O O O O Ti O Sn Ti", "tags": "110101100111101110000000111110101111000111001001001010011001101110010001122221121222121211112112111212122211222112112211121112211222222211112212111111111111111111111111111111111111", "positions_angstrom": [[9.322, 5.972, 13.665], [8.196, 10.276, 12.55], [9.562, 9.841, 6.386], [10.223, 8.775, 11.895], [8.583, 8.67, 5.778], [9.35, 4.688, 10.139], [5.704, 3.525, 9.535], [3.155, 3.699, 7.942], [9.185, 4.072, 5.682], [2.926, 6.774, 10.738], [3.656, 0.158, 9.974], [4.638, 3.879, 12.905], [8.022, 7.873, 9.473], [2.905, 9.26, 7.674], [3.552, 8.077, 10.012], [7.189, 4.415, 11.736], [2.857, 9.396, 9.32], [1.441, 1.63, 7.377], [7.373, 2.01, 5.861], [2.531, 6.176, 7.391], [7.741, 3.559, 6.312], [5.068, 5.57, 7.671], [2.299, 7.861, 5.451], [6.284, 1.317, 8.132], [4.367, 0.474, 11.441], [1.112, 2.818, 9.636], [9.651, 7.848, 9.483], [9.021, 6.308, 12.126], [5.33, 1.806, 11.423], [8.574, 0.166, 7.403], [7.029, 9.394, 11.819], [7.752, 3.458, 7.968], [3.814, 6.908, 13.777], [6.888, 2.558, 8.983], [8.235, 5.444, 11.01], [10.097, 2.906, 13.701], [7.122, 0.737, 6.876], [2.515, 6.272, 5.774], [0.587, 4.054, 7.397], [5.496, 9.846, 11.678], [5.592, 0.654, 14.035], [3.422, 5.506, 9.834], [2.121, 0.061, 5.473], [1.067, 1.28, 5.808], [9.675, 9.751, 13.08], [4.037, 5.784, 5.297], [10.129, 0.573, 5.474], [1.298, 9.383, 9.812], [3.575, 5.255, 8.226], [0.416, 9.106, 6.898], [9.842, 2.352, 12.215], [7.108, 8.424, 6.477], [8.029, 6.331, 14.583], [5.492, 5.781, 6.111], [1.964, 9.177, 6.348], [7.547, 9.143, 10.318], [5.009, 6.111, 14.665], [1.657, 3.068, 8.113], [7.347, 8.009, 8.037], [1.028, 6.621, 15.386], [7.441, 6.483, 10.07], [6.373, 9.893, 6.318], [3.463, 6.489, 12.262], [1.319, 6.959, 10.786], [0.345, 8.251, 10.509], [0.985, 2.749, 5.099], [1.237, 5.369, 5.226], [8.01, 2.012, 10.036], [6.233, 7.219, 5.845], [6.572, 4.59, 5.785], [0.334, 4.105, 5.796], [6.93, 7.937, 12.582], [9.958, 4.353, 19.644], [2.672, 8.556, 22.889], [0.909, 3.623, 24.704], [4.421, 7.442, 23.176], [6.166, 6.036, 22.69], [0.608, 3.285, 17.484], [4.338, 4.743, 21.024], [7.925, 0.816, 24.641], [6.128, 10.936, 20.5], [4.417, 3.627, 24.703], [0.915, 0.814, 24.647], [4.414, 2.192, 23.178], [2.791, 9.956, 18.381], [0.921, 7.44, 23.183], [9.583, 6.101, 20.612], [7.913, 3.625, 24.7], [6.236, 3.065, 15.683], [8.086, 9.952, 20.442], [9.729, 1.784, 19.057], [3.33, 2.23, 15.161], [9.663, 4.775, 24.278], [6.736, 8.784, 15.256], [6.067, 5.721, 20.565], [2.659, 0.779, 22.693], [9.692, 0.603, 20.66], [8.113, 2.964, 17.467], [7.736, 8.327, 19.191], [2.663, 4.774, 24.278], [2.578, 0.509, 20.446], [6.165, 3.307, 22.883], [9.691, 1.665, 16.889], [4.413, 6.066, 24.644], [0.911, 2.189, 23.176], [4.427, 8.875, 24.704], [4.394, 8.339, 19.052], [4.456, 7.291, 20.951], [6.166, 4.776, 24.272], [7.92, 8.875, 24.702], [6.171, 8.559, 22.881], [0.854, 8.683, 18.353], [0.914, 6.736, 21.153], [9.664, 6.035, 22.697], [2.758, 6.102, 20.535], [2.375, 7.699, 19.267], [9.674, 10.028, 24.274], [9.674, 8.557, 22.889], [7.887, 4.83, 20.798], [0.791, 9.958, 20.16], [4.0, 5.882, 18.64], [0.926, 8.872, 24.71], [6.23, 7.037, 19.007], [7.958, 3.244, 19.496], [4.122, 3.411, 19.475], [7.916, 2.191, 23.172], [6.174, 10.024, 24.273], [6.623, 1.631, 19.034], [4.242, 9.917, 20.571], [6.168, 0.782, 22.69], [7.912, 6.068, 24.65], [7.921, 7.442, 23.177], [4.417, 0.816, 24.646], [2.662, 3.303, 22.892], [9.669, 0.782, 22.686], [2.657, 6.031, 22.694], [4.449, 8.046, 16.904], [7.833, 0.592, 16.566], [6.079, 4.104, 19.267], [2.455, 1.916, 18.966], [0.915, 6.064, 24.655], [2.672, 10.025, 24.278], [8.001, 1.964, 21.101], [9.663, 3.31, 22.884], [4.565, 2.472, 17.718], [8.552, 9.427, 16.156], [2.952, 10.108, 15.412], [1.233, 2.914, 13.998], [9.779, 2.824, 10.354], [0.102, 6.869, 14.1], [0.911, 1.975, 21.036], [1.335, 1.457, 16.211], [4.082, 6.155, 16.684], [4.919, 9.693, 15.221], [1.73, 3.529, 15.891], [9.564, 4.41, 13.758], [2.605, 6.77, 14.863], [0.812, 3.126, 19.307], [4.513, 8.347, 13.768], [9.338, 9.103, 14.533], [3.215, 0.995, 17.11], [0.404, 0.248, 13.344], [4.401, 1.939, 20.885], [0.962, 7.561, 16.674], [2.164, 4.316, 19.734], [8.2, 8.129, 17.261], [6.085, 9.503, 19.052], [0.791, 5.068, 15.715], [6.446, 1.925, 17.101], [5.066, 2.505, 14.248], [5.169, 10.857, 16.803], [9.81, 7.633, 19.226], [3.228, 4.436, 16.359], [7.897, 7.285, 21.022], [9.482, 2.122, 14.964], [3.201, 0.698, 12.534], [5.602, 3.579, 11.366], [10.103, 10.088, 17.273], [2.03, 0.927, 14.152], [6.595, 7.331, 14.216]]}, "run_times": ["melt and quench of 2 cells with the learned potential PET-MAD, 64 runs (180 atoms): 2,502 to 6,397 s each on 4 vCPUs (AMD EPYC, Intel Xeon).", "r²SCAN relaxation, 127 runs (180 atoms): 124 to 801 s each on 16 vCPUs (AMD EPYC, Intel Xeon).", "HSE06 single point, 4 runs (180 atoms): 538 to 1,555 s each on 16 vCPUs (AMD EPYC, Intel Xeon)."]}